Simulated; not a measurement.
{"formula": "Tl", "space_group": "P6_3/mmc", "property": "plasma frequency and Fermi velocity", "method": {"name": "r²SCAN", "program": "The DFT code and BoltzTraP2 26.3.1", "known_error": "In our tests on 28 metals, its plasma frequencies missed the measured ones by 13% in the median and were mostly too high, most of all in the magnets Fe and FeSn, at 1.7 and 2.6 times the measured."}, "notes": ["BoltzTraP2 interpolated the bands from 630 irreducible k-points. The sums over the Fermi surface are at 300 K, without spin–orbit coupling. The plasma frequency is Drude's, unscreened. All electrons are taken to have one mean free path λ, which isn't calculated. Correlations that make electrons heavier are left out."], "caution": "The crystal's structure or ground state is in some doubt; see the notes after the results.", "values": {"plasma_frequency_eV": 7.45, "rms_fermi_velocity_1e5_m_per_s": 12.5, "resistivity_times_mean_free_path_1e-16_ohm_m2": 11.5, "lowest_plasma_frequency_eV": 6.94, "highest_plasma_frequency_eV": 8.38, "resistivity_times_mean_free_path_along_best_axis_1e-16_ohm_m2": 9.01, "resistivity_times_mean_free_path_along_worst_axis_1e-16_ohm_m2": 13.3}, "structure": {"cell": {"a": 3.54, "c": 5.548}, "sites": [["Tl", "2c", "1/3", "2/3", 0.25]], "relaxed_in": "r²SCAN", "starting_structure": "a measured one from the Crystallography Open Database"}, "ground_state": {"method": "r²SCAN", "program": "dft", "energy_above_hull_meV_per_atom": 0, "magnetic_order": "none"}, "notes_on_the_results": {"notes": ["The plasma frequency is 6.94 eV in the ab plane and 8.38 along c, with a root mean square of 7.45. On their own k-mesh, these sums have 0.41 states per eV and atom at the Fermi level.", "The resistivity times λ is 13.3 × 10⁻¹⁶ Ω m² in the ab plane and 9.01 along c, with a harmonic mean of 11.5.", "The remaining notes are on the crystal's structure and ground state.", "Its volume ends 5% larger than in the measured structure from which it began, which is beyond the usual error."]}, "run_times": {"this_property": ["r²SCAN single point with band energies, 5 runs (2 atoms, 847 k-points): from 6 s (bands at 630 k-points) to 9 s (bands at 320 k-points) on 4 vCPUs (AMD EPYC), summing to 39 s.", "BoltzTraP2, band interpolation and Boltzmann transport, 3 runs (2 atoms): from 11 s (3 bands, 105 irreducible k-points) to 13 s (4 bands, 280 irreducible k-points) on 4 vCPUs (AMD EPYC), summing to 36 s.", "Together these used 5.0 vCPU-minutes."]}}